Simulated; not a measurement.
{"formula": "Fe3Pd4", "space_group": "C2/m", "property": "surface energy and work function", "of": {"face": "(0 0 1)", "termination": "Pd, with Pd at 0.89 Å and Fe at 1.60 Å beneath it as cut"}, "method": {"name": "r²SCAN on a slab", "program": "dft", "known_error": "In our r²SCAN tests on four faces of Fe and Ni, work functions were 0.25 to 1.0 eV too low, and Fe's mean surface energy matched measurement; other magnets' are untested."}, "notes": ["The slab was started in the crystal's magnetic order, and no other was tried at the face.", "The surface stress is rough: in our test on one face of a metal, it went from 0.8 to 1.9 N/m with the mesh and the thickness.", "The moments are sizes, for each element's outermost atoms, however deep those lie. Each is within a sphere whose radius is about 0.4 of its atom's shortest bond, so a change in that bond at the face changes the value by that alone.", "The cut breaks 48.2 Pd–Pd (2.77 to 2.92 Å) and 12.0 Fe–Pd (2.75 Å) bonds per nm², for the two new faces together.", "The slab is bare and stoichiometric. A learned potential (PET-OMat) chose its cut and starting positions, from which r²SCAN relaxed it. A reconstruction may have been missed, and no other thickness was tried.", "The remaining notes are on the crystal's structure and ground state.", "r²SCAN puts the magnetic metals Cr, Fe and Co too low in energy beside many of their compounds, so one that has been made can seem unstable, most of all where that element is among its competing phases.", "r²SCAN can give a metal moments that are too large, or that the real one lacks, and can choose the wrong order."], "structure": {"cell": {"a": 8.71, "b": 3.814, "c": 5.893, "beta": 94.54}, "sites": [["Fe", "2a", 0, 0, 0], ["Fe", "4i", 0.2748, 0, 0.857], ["Pd", "4i", 0.1456, 0, 0.4151], ["Pd", "4i", 0.4346, 0, 0.2645]], "relaxed_in": "r²SCAN", "starting_structure": "a calculated one from the Alexandria database", "slab": {"atoms": 14, "thickness_A": 11.7, "surface_cell": {"a": 3.81, "b": 4.75, "gamma": 113.7}}}, "values": {"surface_energy_J_per_m2": 1.69, "work_function_eV": 4.38, "tensile_surface_stress_averaged_over_directions_N_per_m": 1.5, "outer_atoms_move_out_from_slab_middle_A": {"Pd": -0.08}, "moment_within_spheres_of_topmost_atoms_μB": {"Pd": 0.32, "Fe": 3.28}, "their_moment_within_spheres_in_the_crystal_μB": {"Pd": 0.26, "Fe": 3.23}}, "ground_state": {"method": "r²SCAN", "program": "dft", "energy_above_hull_meV_per_atom": 34, "magnetic_order": "ferromagnetic"}, "run_times": {"this_property": ["The learned potential PET-OMat, first guess at the structure, which DFT may not use (7 atoms): 12 s on 4 vCPUs (AMD EPYC).", "The learned potential PET-OMat, screening and relaxations of candidate slabs, 3 runs (at most 96 atoms): from 43 s (1 face) to 2.7 min (17 faces) on 16 vCPUs (AMD EPYC), summing to 4.1 min.", "r²SCAN relaxation in a fixed cell (35 atoms, 36 k-points, spin-polarised, cell with vacuum, 6 steps): 8 s on one H100 GPU.", "r²SCAN single point (35 atoms, 64 k-points, spin-polarised, cell with vacuum): 7 s on one H100 GPU.", "r²SCAN single point (7 atoms, 1,920 k-points, spin-polarised): 2.5 min on 4 vCPUs (Intel Xeon 6975P-C).", "r²SCAN relaxation in a fixed cell, 2 runs (spin-polarised, cell with vacuum): 42 s (21 atoms, 70 k-points, 5 steps) and 67 s (14 atoms, 100 k-points, 7 steps) on 16 vCPUs.", "r²SCAN single point, 4 runs (spin-polarised): from 39 s (14 atoms, 225 k-points, cell with vacuum) to 63 s (21 atoms, 150 k-points, cell with vacuum) on 16 vCPUs (AMD EPYC), summing to 3.2 min.", "Together these used 2.6 vCPU-hours and 15 s of an H100.", "These runs were for 3 cuts of its faces together."]}}